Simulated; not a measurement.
{"formula": "Ra2YbRuO6", "space_group": "Fm-3m", "property": "a calculation that gave no result", "of": {"calculation": "magnetocrystalline anisotropy", "settings": {"functional": "r2SCAN", "self-consistent": true}}, "method": {"name": "magnetocrystalline anisotropy, for the crystal as relaxed in r²SCAN", "program": "dft"}, "notes": ["The remaining notes are on the crystal's structure and ground state.", "Nearly all the compounds of Ra from which the hull is built are copies of like elements' compounds, so a missing competing phase is likelier than usual.", "r²SCAN binds trivalent Yb too weakly, by about 0.6 eV for each Yb atom beyond its usual error, and divalent YbCl₂ by 0.4, in our tests against measurement. It also puts Yb's filled 4f levels too high, which narrows the gap of a compound of divalent Yb or closes it.", "Beside the open 4f shell of trivalent Ce, Eu or Yb, the gap in r²SCAN usually opens at the 4f levels, and was 4 to 8 times too narrow in our tests on five oxides.", "r²SCAN can choose the wrong magnetic order, or give one to a crystal that really has none."], "caution": "The crystal's structure or ground state is in some doubt; see the notes after the results.", "structure": {"cell": {"a": 8.385}, "sites": [["Ra", "8c", 0.25, 0.25, 0.25], ["Yb", "4a", 0, 0, 0], ["Ru", "4b", 0.5, 0.5, 0.5], ["O", "24e", 0.2647, 0, 0]], "relaxed_in": "r²SCAN", "starting_structure": "a guess, made by putting other elements into another crystal's structure, with its cell estimated from like compounds, by learned potentials and a fit to DFT's volumes"}, "ground_state": {"method": "r²SCAN", "program": "dft", "energy_above_hull_meV_per_atom": 0, "magnetic_order": "antiferromagnetic", "kind_of_order_is_decided_in_this_method": false}, "notes_on_the_results": {"notes": ["The anisotropy is not settled, since a run didn't end in the time that it was given.", "The remaining notes are on the crystal's structure and ground state.", "One compound that might be among its lowest competing phases, Ra₃YbRu₂O₉ (structure by analogy, space group P6_3/mmc, with 30 atoms in its primitive cell), went uncalculated, so the energy above the hull may be too low.", "The magnetic order is undecided, since the states that were compared may fill their orbitals differently.", "The ground state leaves out spin–orbit coupling, which is strong on Ru, and can change or remove the moments, and with them the order and any gap."]}, "run_times": {"this_calculation": ["r²SCAN single point with force-theorem magnetic anisotropy, 2 runs (20 atoms, 60 k-points, spin-polarised): 3.2 min and 6.5 min (480-point k-mesh for the non-self-consistent bands) on 16 vCPUs (Intel Xeon).", "pymatgen, Ewald sums of magnetic dipoles: 1 s on 4 vCPUs (Intel Xeon).", "r²SCAN+SOC single point (20 atoms, 480 k-points): 82 min on 32 vCPUs (Intel Xeon).", "r²SCAN+SOC single point, with its SCF unconverged, 2 runs (20 atoms, 480 k-points): 2.6 to 4.4 h each on 16 vCPUs (Intel Xeon).", "r²SCAN+SOC single point, unfinished (20 atoms, 480 k-points): 5.0 h on 16 vCPUs (Intel Xeon).", "Together these used 238 vCPU-hours."]}}